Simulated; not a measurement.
{"formula": "AlP3N3HBr4Cl6", "space_group": "P-1", "property": "band gap", "method": {"name": "HSE06, without phonons or spin–orbit coupling, but for the values that name the coupling", "program": "dft", "known_error": "In our tests on crystals of molecules or rare-gas atoms, HSE06's gap was 2 to 4.6 eV narrower than our G₀W₀'s and 3.8 narrower than one measured band gap, though 0.3 above one edge of absorption."}, "notes": ["HSE06's band edges were sought on its k-mesh, at points where the ground state's bands lie at or near their edges, and where its own levels pointed to a narrower gap. So a place that symmetry doesn't fix is usually taken from those bands, and is only rough.", "Coordinates of k are in the reciprocal axes of the conventional cell."], "caution": "The crystal's structure or ground state is in some doubt; see the notes after the results.", "structure": {"cell": {"a": 7.617, "b": 9.842, "c": 12.335, "alpha": 84.59, "beta": 85.08, "gamma": 73.24}, "sites": [["Al", "2i", 0.1982, 0.2483, 0.1743], ["P", "2i", 0.1395, 0.2451, 0.6849], ["P", "2i", 0.4044, 0.3533, 0.7846], ["P", "2i", 0.4832, 0.2356, 0.582], ["N", "2i", 0.1998, 0.3255, 0.7821], ["N", "2i", 0.3031, 0.1845, 0.6023], ["N", "2i", 0.4804, 0.6753, 0.3259], ["H", "2i", 0.0967, 0.3744, 0.8377], ["Br", "2i", 0.029, 0.2573, 0.3394], ["Br", "2i", 0.0733, 0.1482, 0.05], ["Br", "2i", 0.1875, 0.4795, 0.1039], ["Br", "2i", 0.5013, 0.123, 0.1952], ["Cl", "2i", 0.0346, 0.0965, 0.7564], ["Cl", "2i", 0.07, 0.6148, 0.3844], ["Cl", "2i", 0.3039, 0.9324, 0.44], ["Cl", "2i", 0.3556, 0.5512, 0.8214], ["Cl", "2i", 0.5315, 0.2359, 0.9091], ["Cl", "2i", 0.5227, 0.6495, 0.5603]], "relaxed_in": "r²SCAN+rVV10", "starting_structure": "a calculated one from the Materials Cloud three-dimensional crystals database, as copied in the data set Massive Atomic Diversity"}, "values": {"band_gap_eV": 4.64, "gap_type": "direct", "valence_top_at": "near k = (0.08, 0.24, 0.39)", "conduction_bottom_at": "near k = (0.08, 0.24, 0.39)", "least_direct_gap_eV": 4.64, "band_gap_with_spin_orbit_eV": 4.58}, "ground_state": {"method": "r²SCAN+rVV10", "program": "dft", "energy_above_hull_meV_per_atom": 13, "band_gap_eV": 3.77, "magnetic_order": "none"}, "notes_on_the_results": {"notes": ["The valence bands are as high at the zone-boundary point k = (0, 0, 0.5), to within 0.01 eV.", "The conduction bands are as low at the zone-boundary point k = (0, 0.5, 0.5), to within 0.01 eV.", "The gap with spin–orbit coupling is HSE06's, less the 0.06 eV that the coupling takes from the gap in r²SCAN on this structure.", "The remaining notes are on the crystal's structure and ground state.", "The crystal's relaxation moved far from the starting structure."]}, "run_times": {"this_property": ["HSE06 single point with band energies (36 atoms, 8 k-points, bands at 6 k-points): 45 s on 32 vCPUs (Intel Xeon).", "r²SCAN single point, 2 runs (36 atoms): 14 s (12 k-points) and 35 s (60 k-points) on 16 vCPUs (Intel Xeon).", "r²SCAN single point with band energies, 2 runs (36 atoms, 12 k-points): 29 s (bands at 70 k-points) and 69 s (bands at 89 k-points) on 16 vCPUs.", "r²SCAN+SOC single point with band energies (36 atoms, 12 k-points, with a search for the band edges over many further k-points): 52 s on 16 vCPUs (Intel Xeon).", "Together these used 77 vCPU-minutes.", "Of these, the runs added for a study of the band edges with spin–orbit coupling (methods run: r²SCAN, r²SCAN+SOC) used 53 vCPU-minutes.", "A calculation may also rest on runs that weren't added for it."]}}